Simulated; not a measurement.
{"formula": "Ba2GdTaO6", "space_group": "C2/m", "property": "effective masses", "method": {"name": "r²SCAN without spin–orbit coupling or phonons, as the bare bands' conductivity masses, averaged over each edge's carriers at 300 K", "program": "The DFT code and BoltzTraP2 26.3.1", "known_error": "We have no test on magnets, whose masses depend strongly on the functional."}, "notes": ["A carrier's mass is the harmonic mean over directions.", "The distance to the next band is the least at one k-point, among the states within 0.1 eV of the edge.", "A density-of-states mass is that of one band with both spins which would hold as many carriers.", "Spin–orbit coupling on its heavy atoms can change the masses markedly.", "The moments are held in their order, which a real crystal may have lost at 300 K. Another order, even of nearly the same energy, can halve or double a heavy mass.", "The remaining notes are on the crystal's structure and ground state.", "In a wide-gap oxide of Ti, V, Nb, Ta, Mo or W, the gap in r²SCAN is typically 0 to 15% below the measured edge of absorption, by our tests.", "With spin–orbit coupling a gap in r²SCAN is usually too narrow, so it needn't be nearer the real one than the gap without.", "r²SCAN can choose the wrong magnetic order, or give one to a crystal that really has none."], "caution": "The crystal's structure or ground state is in some doubt; see the notes after the results.", "structure": {"cell": {"a": 10.399, "b": 6.007, "c": 6.037, "beta": 125.36}, "sites": [["Ba", "4i", 0.2495, 0, 0.7474], ["Gd", "2a", 0, 0, 0], ["Ta", "2d", 0, 0.5, 0.5], ["O", "4i", 0.267, 0, 0.2195], ["O", "8j", 0.0247, 0.2656, 0.2924]], "relaxed_in": "r²SCAN", "starting_structure": "a calculated one from the Open Quantum Materials Database"}, "values": {"electron_mass_mₑ": 0.68, "electron_masses_by_direction_mₑ": {"along b": 0.47, "at 2° from c": 0.53, "at 2° from the normal to the bc plane": 2.7}, "electron_density_of_states_mass_mₑ": 0.95, "effective_density_of_conduction_states_at_300_K_per_cm3": 2.3e+19, "conduction_bottom_at": "Γ", "distance_to_the_next_conduction_band_of_its_spin_eV": 0.02, "distance_to_the_conduction_bottom_of_the_other_spin_eV": 0.23, "hole_mass_mₑ": 1.7, "hole_masses_by_direction_mₑ": {"along b": 1.6, "at 4° from c": 1.7, "at 4° from the normal to the bc plane": 1.9}, "hole_density_of_states_mass_mₑ": 1.9, "effective_density_of_valence_states_at_300_K_per_cm3": 6.7e+19, "valence_top_at": "Γ", "distance_to_the_next_valence_band_of_its_spin_eV": 0.0, "distance_to_the_valence_top_of_the_other_spin_eV": 0.17}, "ground_state": {"method": "r²SCAN", "program": "dft", "energy_above_hull_meV_per_atom": 0, "magnetic_order": "ferromagnetic", "kind_of_order_is_decided_in_this_method": false}, "notes_on_the_results": {"notes": ["The remaining notes are on the crystal's structure and ground state.", "The magnetic order is undecided, since the lowest states are too close to rank with confidence.", "The gap depends on the order: in r²SCAN and on the same k-points, another state, with opposed spins and no net moment, has a gap that is 0.21 eV wider."]}, "run_times": {"this_property": ["r²SCAN single point with band energies, 6 runs (10 atoms, 6×6×6 k-mesh, spin-polarised): from 10 s (bands at 1 k-point) to 64 s (bands at 320 k-points) on 16 vCPUs (Intel Xeon), summing to 2.6 min.", "BoltzTraP2, band interpolation and Boltzmann transport (10 atoms, 18 bands, 619 irreducible k-points): 16 s on 4 vCPUs (AMD EPYC).", "Together these used 43 vCPU-minutes."]}}